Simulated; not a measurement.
{"title": "Selective deposition: binding and first reactions of Hf(NEtMe)₄ [tetrakis(ethylmethylamido)hafnium] on bare Cu(111)", "notation": "A star marks what is bound to the surface. NEtMe is ethylmethylamido.", "series": [{"series": "Selective deposition: Hf(NEtMe)₄ [tetrakis(ethylmethylamido)hafnium] on each surface", "what_changes": "the surface"}, {"series": "Selective deposition: each precursor on bare Cu(111)", "what_changes": "the precursor"}], "method": {"slab": "The slab was cut from the bulk crystal, with 4 atomic layers. The lowest 2 are held at the bulk's places. Its pattern was then repeated in a wider cell. For this record DFT relaxed all but the 54 held atoms of the slab's 108 (Cu₁₀₈), in a periodic cell of 13.08 by 13.08 Å at 120° (1.48 nm²) that is 30 Å high.", "dft": "Plane-wave PAW DFT, with a cutoff of 510 eV (around which the plane waves fade out), a 3×3 mesh of k-points shifted from Γ by 0.5 and 0.5 of a step, Gaussian smearing of 0.2 eV and a dipole correction. Each gas is one molecule in a box, at the same cutoff. Structures were converged on r²SCAN+rVV10's own forces, to 0.03 eV/Å unless a doubt says otherwise, by our optimiser, in which a learned potential only chooses the next point. Each energy is then a single point with a search for lower electronic states, magnetic ones included. The values in optB88-vdW, rev-vdW-DF2 and RPBE are such single points on r²SCAN+rVV10's structures, and not those methods' own minima or saddles. RPBE has no dispersion term, so can put a state that dispersion binds, as it does a large adsorbed molecule, far too high.", "search_for_poses": "Poses of the whole molecule were proposed by the learned potential PET-MAD-S 1.6.0 and another learned potential, from 240 starts and by brief heating. DFT relaxed 7 of the lowest. The bound state is the lowest that stayed whole, of those and of the reactions' own starts, and a lower one may exist.", "search_for_reactions": "The sorts of reaction were chosen by rule, from the molecule's groups and the face's sites. Each was searched with the potential PET-MAD (PET-MAD-S 1.6, learned from r²SCAN without spin), with D3(BJ) added, from many docked starts at a few sites of each kind and from the lowest poses, by climbing from half-made bonds and by driving them. DFT followed the likeliest paths of the likeliest sorts, going by their tops and by how firmly their products are held. A product is its own path's, and a lower one may lie at another site. A saddle has a negative curvature in DFT, and was followed down on both sides. No barrier was searched for between the gas, the bound state and a path's own start. A lower path, or another reaction altogether, may exist.", "warnings": "The optimiser's points go through the program's interface for dynamics, which can warn of a trajectory's energy whenever the search jumps to an unrelated structure. A real change of electronic state at a given structure shows against its single point, and is then listed as a doubt.", "states": "All of these are r²SCAN+rVV10's, unless a key names another method. An atom's number is its place in the cell, and a bonded neighbour is any atom within about 1.3 times the sum of the covalent radii, which at a saddle can be a mere contact. Energies count from the surface before the step, with any arriving gas far away. An imaginary wavenumber is from DFT's curvature along a direction that the optimiser's model gave, so its size is a lower limit. Where a molecule has no bound empty level, its LUMO is a state of its box. A d band's centre is taken from 10 eV below the Fermi level to 5 eV above. The dipole is the whole cell's, and is positive where its positive end is on top. Lists of vibrations hold the other atoms still, and so can give a smaller imaginary one. Positions are those of the molecule and the atoms that hold it, with the vacuum along +z."}, "known_errors": ["This method's transition states missed our check against measurements: r²SCAN+rVV10 put 18 of 19, mostly of small molecules on silicon and metals, lower against the gas than experiments do, and was off by 0.38 eV on average (76% of their mean size, or 3.7 decades in a rate at 250 °C), and rev-vdW-DF2 by 0.30 eV (59%). A second check judged r²SCAN+rVV10's mean errors by pass marks that we fixed beforehand. Its measurements are mostly of small molecules, and its desorptions mostly of weakly bound ones, near 200 K. The 55 free-energy barriers to desorption from metals were 22% off, mostly too high, which passes, but is no better than guessing one value for all (rev-vdW-DF2 was 30% off, mostly too low, and misses). Without Au and Ag r²SCAN+rVV10's error is 32%, which would miss. The 31 on bare oxides and graphite were 18% off, which passes (rev-vdW-DF2 was 29% off, and misses). The 20 prefactors of desorption were 1.5 decades off, mostly too high, which only just passes, but is no better than guessing one value for all. The 16 free-energy barriers to a first reaction on metals were 26% off, mostly too low, which misses (rev-vdW-DF2 was 26% off, mostly too low, and misses). The 14 free-energy barriers to a layer's decomposition on metals were 51% off, mostly too high, which misses, and is no better than guessing one value for all (rev-vdW-DF2 was 50% off, and misses). The worst was four times too high, in a perfect layer that left its fragments no free site, and 3 more layers gave no value. The 10 chances that a precursor reacts at a collision were 4.2 decades off, too high in 8, which misses, and is no better than guessing one value for all (rev-vdW-DF2 was 4.0 decades off, too high in 8, and misses). About half of those references are our estimates from the dose that saturates a face, whereas the calculation is for its best site. The 12 chances that H₂ or CH₄ reacts at a collision with a metal were 1.6 decades off, too high in 12, which passes (rev-vdW-DF2 was 1.0 decades off, too high in 10, and passes). The 43 full layers' densities were 27% off, which misses. On metals the outcome was right for 42 of 43 molecules that react on heating, and 18 of 27 that leave whole, which misses. Another 5 of its slowest cases hadn't ended. No rate was checked for a precursor of Mo, Ru or Hf, on a native oxide, or for any precursor on a layer.", "In r²SCAN+rVV10, 39 bound states moved by 0.02 eV on average (1% of the binding), and by 0.2 eV at most. The tops of 34 fastest reactions moved by 0.11 eV (11% of the barrier): four were lower by 0.1 to 0.5 eV, and three were higher, the worst by 0.8 and 1.2 eV. Once a slower reaction's top fell by 0.5 eV, which made it the fastest. Both searches share their potentials and their rules for sites, so they can miss the same path.", "Outside the rates, energies are electronic ones, extrapolated to no smearing, with no zero-point, thermal or entropy terms and no spin–orbit coupling. They hold for this slab and coverage, and the slab's size wasn't varied for this case.", "The face is one ideal slab, without steps, defects or impurities other than any that its description names, and it carries one such molecule in each cell.", "These are calculated steps on ideal slabs, and no forecast of whether or where a film grows, even where the methods agree. A rule that we built on such steps called 22 of 50 published cases of selective deposition rightly (44%), where always saying “no selectivity” gets 25."], "binding": {"value": {"quantity": "adsorption energy, which is negative where it binds. With its sign turned it's the barrier to desorption, if none lies in the way of adsorption", "eV": {"r²SCAN+rVV10": -1.93, "optB88-vdW": -1.54, "rev-vdW-DF2": -1.32, "RPBE": 1.61}, "agreement": "The slab's 3 methods with dispersion agree on the sign, and span 0.61 eV, or 32% of r²SCAN+rVV10's value. RPBE, without dispersion, has the opposite sign to r²SCAN+rVV10."}, "relaxed_poses_above_the_lowest_in_r²SCAN+rVV10_eV": "0.00, 0.01, 0.04, 0.10, 0.11, 0.31, 0.48. These are the relaxations' own energies, before any search for a lower magnetic state.", "held_by": "3 bonds between its Hf and the face's Cu and 2 bonds between its N and the face's Cu", "shortest_distances_Å": {"its Hf to the face's Cu": 3.02, "its N to the face's Cu": 2.22}, "its_most_stretched_bond": "Hf–N, by 4%", "states": {"the surface alone": {"bonded_neighbours_Å": {"Cu83": "9 Cu at 2.50 to 2.52"}, "bader_charges_e": {"Cu83": -0.03}, "work_function_eV": 4.94, "d_band_centres_from_the_fermi_level_eV": {"Cu83": -2.64}, "dipole_e_Å": 0.01}, "the free molecule": {"bonded_neighbours_Å": {"Hf109": "N124 2.03, N112 2.04, N148 2.05, N136 2.05", "N112": "C113 1.45, C111 1.45, Hf109 2.04"}, "bader_charges_e": {"Hf109": 2.41, "N112": -1.27}, "homo_lumo_gap_eV": {"r²SCAN+rVV10": 4.32}}, "the bound molecule": {"bonded_neighbours_Å": {"Cu83": "N112 2.22, 9 Cu at 2.54 to 2.69, Hf109 3.02", "Hf109": "N136 2.03, N124 2.06, N112 2.11, N148 2.13, Cu83 3.02, Cu82 3.04, Cu84 3.12", "N112": "C113 1.47, C111 1.47, Hf109 2.11, Cu83 2.22"}, "bader_charges_e": {"Cu83": 0.08, "Hf109": 2.35, "N112": -1.22, "sum over the atoms from the gas": 0.11}, "work_function_eV": 3.57, "dipole_e_Å": 1.14}}, "vibrations": {"method": "r²SCAN+rVV10, harmonic, with imaginary wavenumbers written as negative", "moving_atoms": "C12H32HfN4", "zero_point_energy_less_the_reactants_eV": 0.04, "wavenumbers_per_cm": [3122, 3106, 3104, 3103, 3099, 3094, 3091, 3089, 3085, 3083, 3071, 3069, 3049, 3033, 3023, 3018, 3018, 3018, 3012, 2999, 2998, 2995, 2983, 2979, 2933, 2914, 2909, 2898, 2872, 2848, 2821, 2763, 1513, 1504, 1499, 1497, 1495, 1493, 1490, 1484, 1484, 1483, 1476, 1473, 1470, 1467, 1462, 1459, 1451, 1443, 1441, 1439, 1434, 1433, 1421, 1417, 1385, 1382, 1380, 1379, 1368, 1356, 1355, 1347, 1334, 1326, 1322, 1312, 1230, 1225, 1207, 1200, 1158, 1154, 1138, 1132, 1121, 1111, 1109, 1105, 1092, 1088, 1082, 1079, 1064, 1061, 1051, 1047, 996, 985, 973, 970, 891, 885, 856, 851, 810, 803, 793, 791, 561, 555, 530, 519, 467, 442, 433, 417, 375, 346, 330, 322, 309, 300, 293, 280, 270, 262, 255, 248, 235, 225, 218, 209, 195, 181, 172, 170, 168, 159, 149, 143, 128, 120, 114, 107, 96, 90, 84, 75, 63, 57, 46, 39, 33, 29, 25]}, "positions_Å": "Cu82 -1.45 5.07 12.42; Cu83 -1.46 2.47 12.43; Cu84 0.72 3.78 12.20; Hf109 -0.60 3.75 15.03; C110 -3.24 1.10 16.33; C111 -3.02 1.73 14.96; N112 -1.61 1.96 14.58; C113 -0.78 0.81 14.96; H114 -3.00 0.04 16.32; H115 -2.65 1.58 17.11; H116 -4.30 1.19 16.59; H117 -3.55 2.69 14.89; H118 -3.50 1.07 14.21; H119 0.24 0.93 14.57; H120 -0.73 0.67 16.04; H121 -1.16 -0.13 14.51; C122 0.04 2.43 18.94; C123 0.10 3.72 18.12; N124 -0.90 3.79 17.06; C125 -2.22 4.05 17.63; H126 0.17 1.56 18.30; H127 -0.91 2.32 19.47; H128 0.84 2.42 19.69; H129 -0.02 4.58 18.79; H130 1.09 3.79 17.67; H131 -2.47 3.35 18.43; H132 -3.00 3.96 16.88; H133 -2.27 5.07 18.05; C134 2.87 2.06 16.39; C135 2.41 2.64 15.06; N136 1.43 3.71 15.15; C137 2.06 4.97 15.52; H138 2.04 1.59 16.91; H139 3.31 2.82 17.04; H140 3.64 1.30 16.20; H141 3.29 3.02 14.50; H142 2.01 1.83 14.44; H143 1.31 5.74 15.73; H144 2.70 5.35 14.70; H145 2.68 4.87 16.42; C146 -0.91 7.25 16.35; C147 -0.94 6.85 14.88; N148 -1.61 5.58 14.57; C149 -3.03 5.69 14.90; H150 -0.30 8.15 16.46; H151 -0.47 6.46 16.97; H152 -1.90 7.48 16.74; H153 0.08 6.81 14.48; H154 -1.44 7.66 14.31; H155 -3.57 4.77 14.66; H156 -3.50 6.50 14.31; H157 -3.20 5.93 15.96"}, "reactions": [{"sort": "scission of one of its C–H bonds", "equation": "Hf(NEtMe)₄ → C₁₂H₃₁HfN₄* + H*, by C–H scission", "reacting_bonds": {"where_the_path's_search_began": "at a C bonded to one C, two H and one N, with the molecule's H brought to a Cu atom bonded to nine Cu, and its C to a Cu atom bonded to nine Cu", "bonds_to_break": ["C111–H118"], "pairs_that_the_search_drew_together": ["H118–Cu98", "C111–Cu83"]}, "outcome": "One saddle was found on the path.", "values": [{"quantity": "barrier, from the bound molecule to the highest saddle", "eV": {"r²SCAN+rVV10": 0.6, "optB88-vdW": 0.61, "rev-vdW-DF2": 0.56, "RPBE": 0.54}, "agreement": "The slab's 3 methods with dispersion span 0.05 eV, or 8% of r²SCAN+rVV10's value."}, {"quantity": "energy of the highest saddle, from the reactants apart", "eV": {"r²SCAN+rVV10": -1.33, "optB88-vdW": -0.93, "rev-vdW-DF2": -0.76, "RPBE": 2.16}, "agreement": "The slab's 3 methods with dispersion agree on the sign, and span 0.57 eV, or 43% of r²SCAN+rVV10's value. RPBE, without dispersion, has the opposite sign to r²SCAN+rVV10."}, {"quantity": "reaction energy with all the products on the surface, from the reactants apart", "eV": {"r²SCAN+rVV10": -1.64, "optB88-vdW": -1.23, "rev-vdW-DF2": -1.05, "RPBE": 1.85}, "agreement": "The slab's 3 methods with dispersion agree on the sign, and span 0.59 eV, or 36% of r²SCAN+rVV10's value. RPBE, without dispersion, has the opposite sign to r²SCAN+rVV10."}], "states": [{"state": "the path's start", "is": "a minimum", "energy_eV": -1.93, "lengths_Å": {"C111–H118": 1.11, "H118–Cu98": 2.11, "C111–Cu83": 3.07}, "bonded_neighbours_Å": {"Cu83": "N112 2.24, 9 Cu at 2.54 to 2.69, Hf109 3.02", "Cu98": "9 Cu at 2.46 to 2.57", "C111": "H117 1.09, H118 1.11, N112 1.47, C110 1.52", "H118": "C111 1.11"}, "bader_charges_e": {"Cu83": 0.07, "Cu98": 0.0, "C111": 0.36, "H118": -0.02, "sum over the atoms from the gas": 0.11}, "work_function_eV": 3.57, "dipole_e_Å": 1.14, "other_bonds_since_the_reactants": "Cu82–Hf109, Cu82–N148, Cu83–Hf109, Cu83–N112 and Cu84–Hf109 formed"}, {"state": "the saddle", "is": "a saddle", "energy_eV": -1.33, "lengths_Å": {"C111–H118": 1.64, "H118–Cu98": 1.73, "C111–Cu83": 3.39}, "imaginary_wavenumber_per_cm": 799, "bonded_neighbours_Å": {"Cu83": "9 Cu at 2.48 to 2.57, Hf109 3.07", "Cu98": "H118 1.73, 9 Cu at 2.49 to 2.57", "C111": "H117 1.09, N112 1.34, C110 1.50", "H118": "Cu98 1.73, Cu103 1.85"}, "bader_charges_e": {"Cu83": -0.15, "Cu98": 0.07, "C111": 0.56, "H118": -0.22, "sum over the atoms from the gas": 0.18}, "work_function_eV": 3.46, "dipole_e_Å": 1.22, "other_bonds_since_the_reactants": "Cu82–Hf109, Cu82–N148, Cu83–Hf109, Cu84–Hf109 and Cu103–H118 formed"}, {"state": "the path's end", "is": "a minimum", "energy_eV": -1.64, "lengths_Å": {"C111–H118": 2.69, "H118–Cu98": 1.73, "C111–Cu83": 3.64}, "bonded_neighbours_Å": {"Cu83": "9 Cu at 2.48 to 2.55, Hf109 3.00", "Cu98": "H118 1.73, 9 Cu at 2.50 to 2.55", "C111": "H117 1.09, N112 1.29, C110 1.49", "H118": "Cu102 1.69, Cu103 1.71, Cu98 1.73"}, "bader_charges_e": {"Cu83": -0.21, "Cu98": 0.08, "C111": 0.69, "H118": -0.32, "sum over the atoms from the gas": 0.3}, "work_function_eV": 3.22, "dipole_e_Å": 1.42, "other_bonds_since_the_reactants": "Cu82–Hf109, Cu82–N148, Cu83–Hf109, Cu84–Hf109, Cu102–H118 and Cu103–H118 formed"}], "vibrations_at_its_top": {"method": "r²SCAN+rVV10, harmonic, with imaginary wavenumbers written as negative", "moving_atoms": "C12H32HfN4", "zero_point_energy_less_the_reactants_eV": -0.14, "wavenumbers_per_cm": [3113, 3113, 3105, 3102, 3098, 3096, 3092, 3087, 3085, 3078, 3077, 3076, 3049, 3046, 3033, 3027, 3022, 3019, 2993, 2992, 2989, 2986, 2981, 2975, 2933, 2933, 2904, 2900, 2891, 2883, 2807, 1517, 1509, 1500, 1496, 1494, 1491, 1487, 1480, 1478, 1476, 1474, 1471, 1470, 1466, 1464, 1461, 1447, 1443, 1440, 1439, 1436, 1429, 1423, 1416, 1384, 1384, 1383, 1380, 1369, 1358, 1356, 1340, 1330, 1324, 1319, 1228, 1225, 1206, 1197, 1164, 1157, 1143, 1131, 1121, 1111, 1110, 1107, 1096, 1089, 1086, 1086, 1084, 1063, 1057, 1046, 1006, 996, 986, 965, 941, 891, 886, 873, 849, 803, 802, 801, 795, 617, 564, 562, 514, 479, 454, 437, 412, 353, 351, 331, 318, 303, 293, 280, 272, 259, 254, 246, 233, 227, 222, 215, 209, 200, 191, 179, 170, 168, 165, 150, 142, 140, 125, 112, 106, 89, 87, 75, 70, 63, 55, 50, 48, 33, 29, 24, -810]}, "positions_Å": {"the saddle": "Cu82 -1.46 5.03 12.44; Cu83 -1.41 2.54 12.14; Cu84 0.74 3.76 12.21; Cu98 -3.63 1.25 12.13; Cu103 -1.46 -0.02 12.14; Hf109 -0.66 3.40 14.99; C110 -3.48 -0.16 15.51; C111 -2.87 1.02 14.80; N112 -1.64 1.47 15.07; C113 -0.70 0.49 15.59; H114 -2.87 -1.06 15.42; H115 -3.59 0.08 16.58; H116 -4.46 -0.36 15.09; H117 -3.58 1.80 14.52; H118 -2.83 0.29 13.33; H119 0.27 0.96 15.78; H120 -1.04 0.06 16.53; H121 -0.54 -0.32 14.86; C122 0.22 2.53 19.05; C123 0.00 3.69 18.08; N124 -0.97 3.42 17.03; C125 -2.28 3.13 17.58; H126 0.44 1.61 18.51; H127 -0.66 2.35 19.68; H128 1.06 2.75 19.72; H129 -0.32 4.57 18.67; H130 0.95 3.95 17.62; H131 -2.29 2.19 18.14; H132 -3.03 3.05 16.80; H133 -2.60 3.93 18.28; C134 2.97 2.07 16.40; C135 2.34 2.43 15.06; N136 1.36 3.50 15.09; C137 1.97 4.79 15.35; H138 2.22 1.72 17.10; H139 3.50 2.91 16.84; H140 3.70 1.27 16.25; H141 3.15 2.72 14.36; H142 1.89 1.54 14.61; H143 1.23 5.59 15.34; H144 2.71 5.03 14.57; H145 2.48 4.82 16.32; C146 -1.03 6.84 16.47; C147 -1.15 6.58 14.97; N148 -1.65 5.25 14.57; C149 -3.06 5.12 14.99; H150 -0.65 7.85 16.61; H151 -0.35 6.14 16.95; H152 -1.99 6.78 16.98; H153 -0.18 6.74 14.49; H154 -1.82 7.34 14.53; H155 -3.46 4.14 14.70; H156 -3.69 5.87 14.49; H157 -3.17 5.23 16.07", "the path's end": "Cu82 -1.46 5.06 12.42; Cu83 -1.43 2.54 12.18; Cu84 0.72 3.76 12.21; Cu98 -3.64 1.25 12.15; Cu102 -3.64 -1.28 12.17; Cu103 -1.45 -0.02 12.16; Hf109 -0.81 3.53 14.95; C110 -4.21 0.47 15.59; C111 -3.39 1.62 15.11; N112 -2.11 1.72 15.19; C113 -1.35 0.58 15.69; H114 -3.74 -0.49 15.37; H115 -4.34 0.54 16.68; H116 -5.19 0.49 15.12; H117 -3.93 2.48 14.71; H118 -2.91 -0.03 13.05; H119 -0.30 0.85 15.80; H120 -1.73 0.25 16.66; H121 -1.41 -0.25 14.97; C122 -0.09 2.43 19.01; C123 -0.10 3.62 18.05; N124 -1.11 3.55 17.00; C125 -2.44 3.55 17.59; H126 -0.04 1.49 18.46; H127 -0.98 2.40 19.64; H128 0.77 2.49 19.67; H129 -0.24 4.54 18.64; H130 0.88 3.69 17.58; H131 -2.64 2.63 18.15; H132 -3.21 3.64 16.83; H133 -2.57 4.39 18.29; C134 2.58 1.72 16.39; C135 2.00 2.19 15.06; N136 1.20 3.40 15.10; C137 2.01 4.58 15.37; H138 1.79 1.47 17.10; H139 3.22 2.48 16.84; H140 3.18 0.83 16.22; H141 2.84 2.34 14.35; H142 1.40 1.38 14.61; H143 1.41 5.49 15.35; H144 2.80 4.69 14.61; H145 2.50 4.53 16.35; C146 -0.72 6.97 16.44; C147 -0.89 6.70 14.94; N148 -1.59 5.46 14.59; C149 -3.00 5.57 14.99; H150 -0.17 7.90 16.57; H151 -0.17 6.17 16.93; H152 -1.68 7.08 16.94; H153 0.10 6.70 14.46; H154 -1.43 7.55 14.48; H155 -3.56 4.67 14.71; H156 -3.49 6.40 14.46; H157 -3.11 5.74 16.06"}}, {"sort": "scission of its Hf–NEtMe bond", "equation": "Hf(NEtMe)₄ → Hf(NEtMe)₃* + NEtMe*", "reacting_bonds": {"where_the_path's_search_began": "with only the ligand brought to a Cu atom bonded to nine Cu", "bonds_to_break": ["Hf109–N112"], "pairs_that_the_search_drew_together": ["N112–Cu82"]}, "outcome": "One saddle was found on the path. The product has a lower form, which a learned potential found and DFT relaxed, and the way to it wasn't calculated. The reaction energy is that form's.", "values": [{"quantity": "barrier, from the bound molecule to the highest saddle", "eV": {"r²SCAN+rVV10": 0.41, "optB88-vdW": 0.44, "rev-vdW-DF2": 0.46, "RPBE": 0.73}, "agreement": "The slab's 3 methods with dispersion span 0.05 eV, or 12% of r²SCAN+rVV10's value."}, {"quantity": "energy of the highest saddle, from the reactants apart", "eV": {"r²SCAN+rVV10": -1.52, "optB88-vdW": -1.1, "rev-vdW-DF2": -0.86, "RPBE": 2.34}, "agreement": "The slab's 3 methods with dispersion agree on the sign, and span 0.66 eV, or 43% of r²SCAN+rVV10's value. RPBE, without dispersion, has the opposite sign to r²SCAN+rVV10."}, {"quantity": "reaction energy with all the products on the surface, from the reactants apart", "eV": {"r²SCAN+rVV10": -2.09, "optB88-vdW": -1.73, "rev-vdW-DF2": -1.49, "RPBE": 1.35}, "agreement": "The slab's 3 methods with dispersion agree on the sign, and span 0.60 eV, or 29% of r²SCAN+rVV10's value. RPBE, without dispersion, has the opposite sign to r²SCAN+rVV10."}], "states": [{"state": "the saddle", "is": "a saddle", "energy_eV": -1.52, "lengths_Å": {"Hf109–N112": 2.99, "N112–Cu82": 1.97}, "imaginary_wavenumber_per_cm": 138, "bonded_neighbours_Å": {"Cu82": "N112 1.97, 9 Cu at 2.49 to 2.72, Hf109 3.12", "Hf109": "N148 2.02, N124 2.04, N136 2.16, Cu100 2.79, Cu104 2.88, Cu101 3.04, Cu82 3.12", "N112": "C113 1.46, C111 1.47, Cu82 1.97"}, "bader_charges_e": {"Cu82": 0.18, "Hf109": 2.27, "N112": -1.13, "sum over the atoms from the gas": 0.07}, "work_function_eV": 3.63, "dipole_e_Å": 1.08, "other_bonds_since_the_reactants": "Cu100–Hf109, Cu101–Hf109, Cu101–N136 and Cu104–Hf109 formed"}, {"state": "the settled product", "bonded_neighbours_Å": {"Cu82": "N112 2.02, 9 Cu at 2.51 to 2.61", "Hf109": "N124 2.02, N148 2.03, N136 2.03, Cu96 2.68, Cu92 3.12, Cu91 3.21", "N112": "C113 1.46, C111 1.47, Cu94 2.01, Cu82 2.02"}, "bader_charges_e": {"Cu82": 0.19, "Hf109": 2.23, "N112": -1.09}, "work_function_eV": 3.68, "dipole_e_Å": 1.04}]}], "rates": {"about": "Rates are by transition-state theory, from each named method's energies on r²SCAN+rVV10's structures, with a value for each temperature. The spread is the range of the methods' logarithms. rev-vdW-DF2 and optB88-vdW are close kin, so their agreement shows little. Gases are ideal, with their translation, rigid rotation, symmetry number and spin. Calculated vibrations are r²SCAN+rVV10's harmonic ones, of the whole molecule and of the surface's light atoms that it engages. A small imaginary one counts as real, and any under 50 cm⁻¹ is raised to that. Estimated vibrations come from a rule of ours, which turns a gas's rigid motions into soft vibrations and is fitted to calculated ones, so their prefactors are only typical ones. On 919 calculated states, most of them outside that fit, it misses the free energy's thermal part by 12% on average (about 13-fold in a rate at 280 °C), and by far more with bulky ligands, so it's shifted to match a like calculated state where there is one. Every site is taken to cover 0.2 nm², to match the calculated one, to ignore its neighbours and to trap each molecule that strikes it while it's empty. Desorption follows from that by detailed balance. “At once” marks a constant over kT/h, about 10¹³ s⁻¹, where this theory fails and no spread is given. A reaction's rate is how fast an unreacted site is converted for good, if that were its only reaction. A product can fall back until its by-product leaves, or until a further step uses it up, which is assumed to take a second. Only the time that a site spends unreacted is counted, so a rate can exceed that step's. An H atom that splits off an arriving molecule on a metal is assumed not to return. The rate includes the wait for a molecule, so it can't exceed the collisions, and methods that all reach that limit may still differ on the barrier. Tunnelling, other conformers and a weakly bound molecule's free gliding are left out, so the spread isn't the whole error. These are single steps on an ideal face, and not rates of growth.", "celsius": [150, 250, 350, 450], "gas_pressure_Pa": 10, "log10_collisions_with_a_site_per_second": [4.1, 4.1, 4.0, 4.0], "the_whole_molecule": {"vibrations": "calculated", "entropy_of_adsorption_J_per_mol_K_at_250_C_and_1_bar": -265, "desorption": {"log10_prefactor_per_second_at_250_C": 21.7, "arrhenius_activation_energy_eV_at_250_C": {"r²SCAN+rVV10": 1.84, "rev-vdW-DF2": 1.24, "optB88-vdW": 1.45}, "log10_rate_constant_per_second": {"r²SCAN+rVV10": [-0.3, 3.9, 6.7, 8.8], "rev-vdW-DF2": [6.9, 9.7, 11.6, 13.0], "optB88-vdW": [4.3, 7.7, 9.9, 11.5], "spread": [7.2, 5.8, 4.9, 4.2]}}, "log10_share_of_sites_taken_if_it_did_not_react": {"r²SCAN+rVV10": [0.0, -0.2, -2.7, -4.8], "rev-vdW-DF2": [-2.8, -5.7, -7.6, -9.0], "optB88-vdW": [-0.4, -3.6, -5.9, -7.5], "spread": [2.8, 5.5, 4.9, 4.2]}}, "reactions": [{"equation": "Hf(NEtMe)₄ → C₁₂H₃₁HfN₄* + H*, by C–H scission", "note": "By r²SCAN+rVV10 at 150 °C its H could return within a second, so its rate holds only if that H is carried off.", "vibrations": "calculated and estimated", "over_its_transition_state_from_the_bound_molecule": {"log10_prefactor_per_second_at_250_C": 13.6, "arrhenius_activation_energy_eV_at_250_C": {"r²SCAN+rVV10": 0.46, "rev-vdW-DF2": 0.43, "optB88-vdW": 0.47}, "log10_rate_constant_per_second": {"r²SCAN+rVV10": [8.1, 9.2, 9.9, 10.4], "rev-vdW-DF2": [8.6, 9.5, 10.2, 10.7], "optB88-vdW": [8.0, 9.1, 9.8, 10.4], "spread": [0.6, 0.4, 0.4, 0.3]}}, "log10_reverse_rate_constant_per_second": {"r²SCAN+rVV10": [9.5, 10.0, 10.4, 10.7], "rev-vdW-DF2": [9.7, 10.2, 10.5, 10.8], "optB88-vdW": [9.6, 10.1, 10.4, 10.7], "spread": [0.2, 0.2, 0.1, 0.1]}, "log10_chance_that_a_colliding_molecule_reacts_before_it_leaves": {"r²SCAN+rVV10": [0.0, 0.0, 0.0, 0.0], "rev-vdW-DF2": [0.0, -0.4, -1.5, -2.3], "optB88-vdW": [0.0, 0.0, -0.3, -1.1], "spread": [0.0, 0.4, 1.5, 2.3]}, "log10_rate_per_site_per_second_if_it_were_the_only_reaction": {"r²SCAN+rVV10": [4.1, 4.1, 4.0, 4.0], "rev-vdW-DF2": [4.1, 3.6, 2.6, 1.7], "optB88-vdW": [4.1, 4.0, 3.7, 2.8], "spread": [0.0, 0.5, 1.4, 2.3]}}, {"equation": "Hf(NEtMe)₄ → Hf(NEtMe)₃* + NEtMe*", "note": "By r²SCAN+rVV10 at 150 °C its product mostly falls back, so its rate rests on the assumed further step, and would be higher if that is quicker, as when its parts move apart on the metal or one of them desorbs.", "vibrations": "calculated", "over_its_transition_state_from_the_bound_molecule": {"log10_prefactor_per_second_at_250_C": 12.1, "log10_rate_constant_per_second": {"r²SCAN+rVV10": [7.4, 8.3, 8.9, 9.4], "rev-vdW-DF2": [6.9, 7.9, 8.6, 9.1], "optB88-vdW": [7.1, 8.1, 8.7, 9.2], "spread": [0.5, 0.4, 0.3, 0.3]}}, "log10_rate_per_site_per_second_if_it_were_the_only_reaction": {"r²SCAN+rVV10": [3.5, 2.9, 0.1, -2.1], "rev-vdW-DF2": [0.9, -2.5, -4.7, -6.3], "optB88-vdW": [3.4, -0.2, -2.8, -4.6], "spread": [2.6, 5.4, 4.8, 4.2]}}]}, "run_times": ["placing of the adsorbate's starts, by geometry alone: 8 s on 4 vCPUs (AMD EPYC).", "relaxations with a learned potential, and not DFT, 2 runs (157 atoms): 1 to 61 s each on one shared H100.", "anneals by molecular dynamics, and relaxations with a learned potential, and not DFT, 3 runs (157 atoms): 25 to 87 s each on one shared H100.", "search for poses with the learned potential PET-MAD-S 1.6.0 and D3 (157 atoms): 2,763 s on 16 vCPUs (AMD EPYC).", "r²SCAN+rVV10 relaxation, with the learned potential PET-MAD choosing the steps, 10 runs (108 to 157 atoms): 86 to 570 s each on 32 vCPUs (AMD EPYC).", "r²SCAN+rVV10 single point, with a search for lower electronic states, 10 runs (108 to 157 atoms): 746 to 1,891 s each on 32 vCPUs (AMD EPYC, Intel Xeon).", "r²SCAN+rVV10 relaxation of a molecule in the DFT code, with the learned potential PET-MAD choosing the steps (49 atoms): 45 s on 16 vCPUs (AMD EPYC).", "r²SCAN+rVV10 single point of a molecule in the DFT code, with a search for lower electronic states (49 atoms): 56 s on 16 vCPUs (AMD EPYC).", "search for the step's paths with the learned potential PET-MAD and D3(BJ), 2 runs (157 atoms): 2,670 to 9,080 s each on 16 vCPUs (AMD EPYC).", "r²SCAN+rVV10 search for saddles and their ends in the DFT code, with the learned potential PET-MAD choosing the steps, 2 runs (157 atoms): 4,398 to 5,600 s each on 32 vCPUs (AMD EPYC).", "rev-vdW-DF2 single point, with a search for lower electronic states, 3 runs (108 to 157 atoms): 496 to 746 s each on 32 vCPUs (AMD EPYC, Intel Xeon).", "optB88-vdW single point, with a search for lower electronic states, 3 runs (108 to 157 atoms): 273 to 653 s each on 32 vCPUs (AMD EPYC).", "RPBE single point, with a search for lower electronic states, 3 runs (108 to 157 atoms): 753 to 794 s each on 32 vCPUs (AMD EPYC, Intel Xeon).", "rev-vdW-DF2 single point of a molecule in the DFT code, with a search for lower electronic states (49 atoms): 45 s on 16 vCPUs (AMD EPYC).", "optB88-vdW single point of a molecule in the DFT code, with a search for lower electronic states (49 atoms): 45 s on 16 vCPUs (AMD EPYC).", "RPBE single point of a molecule in the DFT code, with a search for lower electronic states (49 atoms): 30 s on 16 vCPUs (AMD EPYC).", "rev-vdW-DF2 single points on 3 structures in the DFT code, with a search for lower electronic states, 2 runs (157 atoms): 1,957 to 2,035 s each on 32 vCPUs (AMD EPYC).", "optB88-vdW single points on 3 structures in the DFT code, with a search for lower electronic states, 2 runs (157 atoms): 1,840 to 1,921 s each on 32 vCPUs (AMD EPYC).", "RPBE single points on 3 structures in the DFT code, with a search for lower electronic states, 2 runs (157 atoms): 1,733 to 2,010 s each on 32 vCPUs (AMD EPYC).", "r²SCAN+rVV10 force constants by finite differences in the DFT code, 17 runs (108 to 157 atoms): 354 to 6,469 s each on 32 vCPUs (AMD EPYC).", "r²SCAN+rVV10 force constants by finite differences in the DFT code, 2 runs (49 atoms): 1,305 to 1,518 s each on 16 vCPUs (AMD EPYC)."]}